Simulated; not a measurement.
{"subject": "Diffusion of one Si adatom on Cu(100)", "series": ["Adatoms on Cu(100), in which the adatom changes", "Si adatoms on metals' fcc (100) faces, in which the substrate's metal changes"], "substrate": "The cell has Cu₈₀ and one adatom, in 10.07 × 10.07 Å at 90°, and is 22.6 Å high. It was cut from the fcc crystal (a = 3.561 Å in r²SCAN+rVV10), with close-packed rows along x, and its lowest 32 atoms are held. The clean slab was relaxed in each semilocal method, also from one random shake, which found nothing lower by over 0.02 eV. No other reconstruction was tried, whatever the real face does.", "method": {"r²SCAN+rVV10": "Plane-wave PAW in the DFT code, with a cutoff of 450 eV (the middle of a smooth one), 3 × 3 k-points centred on Γ, Gaussian smearing of 0.15 eV extrapolated to zero, and a dipole correction. Sites and saddles were run without spin, unless a test of each found a lower magnetic state. Each site and saddle is converged to 0.03 eV/Å on DFT's own forces, and each saddle's DFT curvature along its path is negative or nearly zero, unless a doubt says otherwise. Forces had an SCF tolerance of 1e-6 eV an atom, which is looser than the default. Each energy had the default, and the program's search for lower electronic states.", "PBEsol": "Converged in the same way at its own lattice constant (+0.1%), with a cutoff of 420 eV. Its points began at r²SCAN+rVV10's, and it had no search of its own for other sites or paths.", "RPBE": "Converged in the same way at its own lattice constant (+3.2%), with a cutoff of 420 eV. Its points began at r²SCAN+rVV10's, and it had no search of its own for other sites or paths.", "search": "The learned potential PET-MAD-S v1.6.0 and then PET-OMAD-S v1.0.0, corrected to this case's 15 r²SCAN+rVV10 points, proposed the structures. From 5 unlike places it found 1 site and traced 1 path between sites, and 2 exchanges with one surface atom, of which DFT followed the lowest if it came within about 0.6 eV of the hops. Every energy here is DFT's, but which sites a saddle joins, and the stability of each point in other directions, rest on that corrected potential.", "left_out": "The energies have no zero-point or thermal part, and no spin–orbit coupling. The cell is neutral, and the surface has no defects but those named."}, "known_errors": ["Against 87 measured barriers on flat faces, mostly of metals, r²SCAN+rVV10's median error is 26% (0.08 eV), more often too high than too low, which misses our mark of 20%. Between cases that share an adatom or a substrate and differ by over 0.1 eV, it has the right order in 169 of 186 pairs, with a mean error of 47% of the mean difference. The measurements have errors too, and those of different laboratories sometimes differ severalfold. On the 67 that all three have, the median errors are 25% in r²SCAN+rVV10, 26% in PBEsol and 19% in RPBE.", "Against 26 measured adsorption energies of metal atoms, nearly all on metals, r²SCAN+rVV10's median error is 26% (0.53 eV; always guessing the measured median gives 15%), and it binds too strongly in 21. That misses our mark of 10%.", "A harder search from other starts, begun on another potential, was made for 24 random cases of this sort. It changed none of 31 barriers by over 0.03 eV, and 2 more had a value in only one of the searches. Rearranged structures are only met by chance, and it met one over 0.1 eV below the usual search's lowest in 1 of those cases. In one its lowest site was 1.6 eV (20%) higher.", "In 15 random cases on flat metals, two more layers with a finer k-mesh and more vacuum changed barriers by a mean of 0.01 eV (2% of their mean size) and at most 0.03 eV, and adsorption energies by a mean of 0.04 eV (1% or less of their mean size) and at most 0.14 eV. In 1 case the larger cell gave no barrier. In one more the two cells' lowest sites were unlike structures, 2.8 eV apart.", "In 11 random cases on flat metals, a wider cell changed barriers by a mean of 0.01 eV (3% of their mean size) and at most 0.07 eV, and adsorption energies by a mean of 0.04 eV (1% of their mean size) and at most 0.11 eV. In one more the two cells' lowest sites were unlike structures, 1.1 eV apart."], "meanings": "An adsorption energy is from the clean slab and the free atom, and is negative where the atom binds. A barrier for hopping is the highest saddle on the lowest route that was found from the adatom's lowest site to a copy of it, less that site's energy. A structure counts as rearranged, and not as a site, if an atom of the slab has left its place, or if the adatom lies over 2 Å below where it would touch the slab from above (by covalent radii). In an exchange the adatom takes a surface atom's place, and that atom becomes the adatom. Its barrier also counts from the lowest site.", "energies_eV": {"barrier for hopping, in the easiest direction": {"r²SCAN+rVV10": 0.956, "PBEsol": 0.948, "RPBE": 0.868}, "barrier for exchange with a surface atom": {"r²SCAN+rVV10": 0.657, "PBEsol": 0.622, "RPBE": 0.494}, "adsorption energy": {"r²SCAN+rVV10": -4.959, "PBEsol": -5.144, "RPBE": -4.205}}, "agreement_between_methods": ["The barrier for hopping spans 0.088 eV among these 3 methods, or 10% of their mean size.", "The adsorption energy spans 0.939 eV among these 3 methods, or 20% of their mean size.", "Of the easiest hop and exchange, exchange is lower in r²SCAN+rVV10, PBEsol and RPBE.", "They agree on the sign of each energy that more than one of them gives."], "rates_per_second": {"about": "At 25, 100, 250 and 400 °C, for crossing one copy of that saddle from the site that its barrier counts from, by transition-state theory with no tunnelling or recrossing. Every method takes r²SCAN+rVV10's prefactors, which treat the adatom alone, on a held slab, as a quantum harmonic oscillator. The prefactors haven't been checked against measurements, and an error of 0.1 eV in a barrier changes a rate 49-fold at 25 °C and 5.6-fold at 400 °C.", "hopping, in the easiest direction": {"prefactor": "7.8e12, 7.7e12, 7.5e12, 7.5e12 (from vibrations of 7.8, 7.8 and 8.2 THz at the site, and 6.9 and 9.6 THz across the saddle)", "r²SCAN+rVV10": "5.4e-4, 9.4e-1, 4.7e3, 5.2e5", "PBEsol": "7.4e-4, 1.2e0, 5.6e3, 6.0e5", "RPBE": "1.7e-2, 1.4e1, 3.3e4, 2.4e6", "fastest_over_slowest": "31, 15, 7, 4.6"}, "exchange with a surface atom": {"prefactor": "7.8e12, 7.7e12, 7.5e12, 7.5e12 (assumed to be that for hopping in the easiest direction, so these rates may be tenfold off or more)", "r²SCAN+rVV10": "6.1e1, 1.0e4, 3.5e6, 9.0e7", "PBEsol": "2.4e2, 3.0e4, 7.7e6, 1.6e8", "RPBE": "3.5e4, 1.6e6, 1.3e8, 1.5e9", "fastest_over_slowest": "5.7e2, 1.6e2, 37, 17"}}, "routes_in_r²SCAN+rVV10": {"barrier for hopping, in the easiest direction": "Routes of this height span the whole plane. On the corrected potential one of them has 1 move, of 2.5 Å, and advances by (0.0, -2.5) Å.", "barrier for exchange with a surface atom": "On the corrected potential the Cu atom that is pushed out ends 3.5 Å from where the adatom was."}, "sites_and_saddles_in_r²SCAN+rVV10": {"lowest site": {"place": "a fourfold hollow", "nearest_neighbours_A": "4 Cu at 2.28", "height_over_the_clean_slab's_outermost_atom_A": 1.38, "most_displaced_atom_of_the_slab": "Cu, by 0.09 Å", "adatom's_Bader_charge_e": 0.25, "adatom's_Hirshfeld_moment_muB": 0.0, "change_in_the_work_function_eV": 0.13, "atoms_around_the_adatom_A": "Si 0.00 0.00 0.00; Cu 1.31 -1.31 -1.32; Cu -1.31 1.31 -1.32; Cu -1.31 -1.31 -1.32; Cu 1.31 1.31 -1.32; Cu 0.00 0.00 -3.09; Cu 2.51 0.00 -3.10; Cu 0.00 -2.51 -3.10; Cu 0.00 2.51 -3.10; Cu -2.51 0.00 -3.10"}, "saddle of the hop": {"energy_over_the_lowest_site_eV": 0.956, "place": "a bridge", "nearest_neighbours_A": "2 Cu at 2.20", "height_over_the_clean_slab's_outermost_atom_A": 1.68, "most_displaced_atom_of_the_slab": "Cu, by 0.11 Å", "adatom's_Bader_charge_e": 0.35, "adatom's_Hirshfeld_moment_muB": 0.0, "change_in_the_work_function_eV": 0.1, "adatom's_rough_share_of_the_motion_along_the_path": 0.92, "atoms_around_the_adatom_A": "Si 0.00 0.00 0.00; Cu -1.36 0.00 -1.72; Cu 1.36 0.00 -1.72; Cu -1.26 2.47 -1.63; Cu -1.26 -2.48 -1.63; Cu 1.26 2.47 -1.63; Cu 1.26 -2.48 -1.63; Cu 0.00 1.26 -3.42; Cu 0.00 -1.26 -3.42; Cu -3.80 0.00 -1.70; Cu 3.80 0.00 -1.70"}, "saddle of the exchange": {"energy_over_the_lowest_site_eV": 0.657, "nearest_neighbours_A": "1 Cu at 2.21, 2 Cu at 2.22, 1 Cu at 2.41, 1 Cu at 2.52", "height_over_the_clean_slab's_outermost_atom_A": 0.77, "most_displaced_atom_of_the_slab": "Cu, by 1.42 Å, with its neighbours 1 Si at 2.21, 2 Cu at 2.29, 1 Cu at 2.57, 1 Cu at 2.66 Å", "adatom's_Bader_charge_e": 0.31, "adatom's_Hirshfeld_moment_muB": 0.0, "change_in_the_work_function_eV": 0.13, "adatom's_rough_share_of_the_motion_along_the_path": 0.45, "atoms_around_the_adatom_A": "Si 0.00 0.00 0.00; Cu -1.56 -1.56 0.17; Cu -0.96 1.87 -0.73; Cu 1.87 -0.96 -0.73; Cu 1.63 1.63 -0.70; Cu 0.39 0.39 -2.46; Cu -2.08 0.47 -2.46; Cu 0.47 -2.08 -2.46; Cu -0.70 -3.46 -0.78; Cu -3.46 -0.71 -0.78; Cu -2.02 -2.02 -2.41; Cu 0.43 2.93 -2.51; Cu 2.93 0.42 -2.51; Cu -3.42 1.77 -0.78; Cu 1.77 -3.42 -0.78"}, "end of the exchange": {"nearest_neighbours_A": "1 Cu at 2.29, 2 Cu at 2.44, 3 Cu at 2.49, 1 Cu at 2.53, 2 Cu at 2.56", "height_over_the_clean_slab's_outermost_atom_A": 0.02, "most_displaced_atom_of_the_slab": "Cu, by 2.29 Å, with its neighbours 1 Si at 2.29, 2 Cu at 2.38, 1 Cu at 2.43 Å", "place": "in the place of the atom that it pushed out", "adatom's_Bader_charge_e": 0.12, "adatom's_Hirshfeld_moment_muB": 0.0, "change_in_the_work_function_eV": -0.12, "atoms_around_the_adatom_A": "Si 0.00 0.00 0.00; Cu -1.20 -1.20 1.54; Cu -0.01 2.44 0.00; Cu 2.44 -0.01 0.00; Cu -1.28 1.22 -1.75; Cu 1.22 -1.28 -1.75; Cu 1.24 1.24 -1.77; Cu -1.27 -1.27 -1.78; Cu 0.02 -2.56 0.01; Cu -2.56 0.02 0.01; Cu 2.51 2.51 -0.01; Cu -0.01 -0.01 -3.56; Cu -2.54 2.52 -0.01; Cu 2.53 -2.54 -0.01; Cu -2.54 -2.54 0.03"}}, "clean_surface": {"work_function_eV": {"r²SCAN+rVV10": 4.6, "PBEsol": 4.63, "RPBE": 4.31}, "top_layer's_d_band_centre_from_the_Fermi_level_eV": {"r²SCAN+rVV10": {"Cu": -2.51}}}, "free_atom": {"moment_muB": {"r²SCAN+rVV10": 2.0, "PBEsol": 2.0, "RPBE": 2.0}}, "run_times": ["r²SCAN+rVV10 relaxation of a bulk metal in the DFT code (1 atoms): 8 s on 8 vCPUs (AMD EPYC).", "r²SCAN+rVV10 relaxation of a clean slab (80 atoms): 375 s on 16 vCPUs (AMD EPYC).", "search for sites and paths on the learned potential PET-MAD-S v1.6.0 (81 atoms): 223 s on 8 vCPUs (AMD EPYC).", "r²SCAN+rVV10 single points that steer the search in the DFT code, 3 runs (81 atoms): 62 to 211 s each on 16 vCPUs (AMD EPYC, Intel Xeon, Intel Xeon Platinum 8488C).", "search for sites and paths on the learned potential PET-OMAD-S v1.0.0, corrected to the DFT points so far, 2 runs (81 atoms): 220 to 230 s each on 8 vCPUs (AMD EPYC).", "r²SCAN+rVV10 points that settle a minimum, and its search for lower states, in the DFT code, 2 runs (81 atoms): 391 to 629 s each on 16 vCPUs (AMD EPYC).", "r²SCAN+rVV10 points that settle a saddle, and its search for lower states, in the DFT code, 2 runs (81 atoms): 446 to 746 s each on 16 vCPUs (AMD EPYC, Intel Xeon).", "r²SCAN+rVV10 single point of a clean slab, with the search for lower states, in the DFT code (80 atoms): 395 s on 16 vCPUs (AMD EPYC).", "r²SCAN+rVV10 states of a free atom in the DFT code (1 atoms): 172 s on 8 vCPUs (AMD EPYC).", "r²SCAN+rVV10 single points for the adatom's vibrations in the DFT code, 2 runs (81 atoms): 355 to 453 s each on 16 vCPUs (Intel Xeon, Intel Xeon 6975P-C).", "PBEsol relaxation of a bulk metal in the DFT code (1 atoms): 7 s on 8 vCPUs (AMD EPYC).", "PBEsol relaxation of a clean slab, 2 runs (80 atoms): 21 to 191 s each on 16 vCPUs (AMD EPYC).", "PBEsol single point of a clean slab, with the search for lower states, in the DFT code (80 atoms): 195 s on 16 vCPUs (AMD EPYC).", "PBEsol states of a free atom in the DFT code (1 atoms): 39 s on 8 vCPUs (AMD EPYC).", "PBEsol points that settle a minimum, and its search for lower states, in the DFT code (81 atoms): 409 s on 16 vCPUs (Intel Xeon).", "PBEsol points that settle a saddle, and its search for lower states, in the DFT code, 2 runs (81 atoms): 238 to 350 s each on 16 vCPUs (Intel Xeon).", "RPBE relaxation of a bulk metal in the DFT code (1 atoms): 6 s on 8 vCPUs (AMD EPYC).", "RPBE relaxation of a clean slab, 2 runs (80 atoms): 19 to 221 s each on 16 vCPUs (AMD EPYC).", "RPBE single point of a clean slab, with the search for lower states, in the DFT code (80 atoms): 235 s on 16 vCPUs (AMD EPYC).", "RPBE states of a free atom in the DFT code (1 atoms): 31 s on 8 vCPUs (AMD EPYC).", "RPBE points that settle a minimum, and its search for lower states, in the DFT code (81 atoms): 470 s on 16 vCPUs (Intel Xeon).", "RPBE points that settle a saddle, and its search for lower states, in the DFT code, 2 runs (81 atoms): 427 to 470 s each on 16 vCPUs (AMD EPYC 9755, Intel Xeon)."]}